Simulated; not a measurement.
{"subject": "Segregation of Sc in place of Al to the Σ5 (310)[001] symmetric tilt boundary of Al3Sc (L12)", "series": ["Guests in place of Al at the Σ5 (310)[001] symmetric tilt boundary of Al3Sc (L12), in which the guest changes", "Sc in place of Al at the grain boundaries of Al3Sc (L12), in which the boundary changes"], "method": "Plane-wave PAW r²SCAN, at a cutoff of 330 eV, with no spin–orbit coupling, zero-point energy or entropy. The periodic cell has 176 sites and one guest for every 1.06 nm² of the boundary, 8.2 Å from its images. Its size is fixed, and its second boundary, whose atoms are held, is 14.6 Å away. The learned potential PET-MAD proposed forms at the boundary from 97 starts. r²SCAN relaxed 9 of those forms, mostly the likeliest to be lowest. The perfect crystal, in a cell of 108 sites, was searched likewise. A guest beside a vacancy wasn't tried, and a large one may lie lower there. Relaxations ran to 0.015 eV/Å, looser than the program's default, on 4 k-points with a Gaussian smearing of 0.25 eV. Each energy is a single point on 19 k-points, at a smearing of 0.15 eV, with a search for lower electronic states, extrapolated to no smearing. In those the program solves a few k-points and interpolates to the rest, which isn't its default, and the search's trials take a coarser mesh. The other cells' meshes are about as dense. The other methods are such single points on r²SCAN's lowest structures, scaled to their own volume of Al3Sc: PBEsol (300 eV, lengths × 0.9961) and RPBE (300 eV, lengths × 1.0128). Neighbours are an element's atoms up to 1.25 times as far as its nearest. A Bader charge is left out where the program warned that the basins are ill-defined. A segregation energy is a form's energy less that of the guest's lowest form in the perfect crystal, so a negative one means that the boundary binds it. Whether the guest would dissolve or precipitate isn't tested.", "known_errors": "In our tests on 6 cases in conducting compounds, twice the area moved the lowest segregation energy by 0.03 eV on average (3% of the mean size, and at most 0.05 eV), and the change in the work of separation by 0.02 eV on average (2% of the mean size, and at most 0.03 eV). Harder searches on other potentials found a form over 0.05 eV lower, in the bulk or at the boundary, in 1 of 20 random cases, and on the faces in 1 of 20. The wider cells were of NiAl, RuAl and TiN, the searches were in those, ZrN and TaN, and neither had a silicide or an antisite.", "lab_check": "Too few measurements could be compared to pass or fail our segregation energies in conducting compounds. Against the only one, a loosely measured free energy in NiAl, r²SCAN bound the guest too strongly, by 438% of the measured size.", "clean_boundary": {"method": "r²SCAN", "crystal": "L12", "sigma": 5, "disorientation_deg": 36.87, "energy_J_m2": 0.948, "excess_volume_A": 0.36, "work_of_separation_J_m2": 2.34, "roomiest_hole_radius_A": 2.33, "roomiest_hole_radius_in_the_bulk_A": 2.04, "repeat_in_coincidence_cells": 1, "found_by": "A search of 14,203 trials on interatomic potentials, ranked by the learned PET-MAD, varied the grains' slide, the boundary's number of atoms and its repeat, at the crystal's composition. r²SCAN relaxed the lowest candidates, and this is the lowest of those that ended soundly, or the simplest that ties with it."}, "in_the_perfect_crystal": [{"form": "in place of Al", "r²SCAN": {"site_without_the_guest": {"neighbours": "4 Sc at a mean 2.89 Å and 8 Al at a mean 2.89 Å", "Voronoi_volume_A3": 17.1}, "guest_to_neighbours_A": {"Al": [2.9, 2.9, 2.9, 2.9, 2.91, 2.91, 2.91, 2.91], "Sc": [2.97, 2.97, 2.97, 2.97]}, "guest_Voronoi_volume_A3": 17.7, "largest_move_of_the_host_A": 0.08, "guest_Bader_charge_e": 1.2, "guest_Hirshfeld_moment_muB": 0.21}, "PBEsol": {"guest_Hirshfeld_moment_muB": 0.0}, "RPBE": {"guest_Hirshfeld_moment_muB": 0.0}}], "at_the_boundary": [{"form": "in place of Al, 0.9 Å from the plane", "such_places_per_nm2": 1.89, "r²SCAN": {"site_without_the_guest": {"neighbours": "8 Al at a mean 2.74 Å and 2 Sc at a mean 3.01 Å", "Voronoi_volume_A3": 16.8}, "guest_to_neighbours_A": {"Al": [2.72, 2.74, 2.76, 2.76, 2.77, 2.77, 2.84, 2.85], "Sc": [3.13, 3.14, 3.85]}, "guest_Voronoi_volume_A3": 17.8, "largest_move_of_the_host_A": 0.09, "guest_Bader_charge_e": 1.13, "guest_Hirshfeld_moment_muB": 0.0, "segregation_energy_eV": -1.28}, "PBEsol": {"guest_Hirshfeld_moment_muB": 0.0}, "RPBE": {"guest_Hirshfeld_moment_muB": 0.0}}, {"form": "in place of Al, 1.2 Å from the plane", "such_places_per_nm2": 1.89, "r²SCAN": {"site_without_the_guest": {"neighbours": "8 Al at a mean 2.86 Å and 3 Sc at a mean 3.01 Å", "Voronoi_volume_A3": 18.1}, "guest_off_that_site_A": 0.37, "guest_to_neighbours_A": {"Al": [2.75, 2.75, 2.8, 2.8, 2.92, 3.05, 3.06, 3.16, 3.19], "Sc": [3.15, 3.16, 3.31, 3.74]}, "guest_Voronoi_volume_A3": 19.3, "largest_move_of_the_host_A": 0.16, "guest_Bader_charge_e": 1.26, "guest_Hirshfeld_moment_muB": 0.0, "segregation_energy_eV": -1.23}}, {"form": "in place of Al, 2.2 Å from the plane", "such_places_per_nm2": 1.89, "r²SCAN": {"site_without_the_guest": {"neighbours": "8 Al at a mean 2.84 Å and 3 Sc at a mean 2.97 Å", "Voronoi_volume_A3": 17.7}, "guest_to_neighbours_A": {"Al": [2.76, 2.76, 2.78, 2.78, 3.0, 3.0, 3.03, 3.03, 3.22], "Sc": [2.97, 3.17, 3.21]}, "guest_Voronoi_volume_A3": 18.7, "largest_move_of_the_host_A": 0.13, "guest_Bader_charge_e": 1.29, "guest_Hirshfeld_moment_muB": 0.0, "segregation_energy_eV": -0.7}}, {"form": "in place of Al, 2.5 Å from the plane", "such_places_per_nm2": 1.89, "r²SCAN": {"site_without_the_guest": {"neighbours": "9 Al at a mean 2.86 Å and 3 Sc at a mean 3.00 Å", "Voronoi_volume_A3": 17.0}, "guest_to_neighbours_A": {"Al": [2.79, 2.79, 2.87, 2.87, 2.9, 2.9, 2.91, 2.92, 2.92], "Sc": [3.01, 3.01, 3.21]}, "guest_Voronoi_volume_A3": 17.6, "largest_move_of_the_host_A": 0.17, "guest_Bader_charge_e": 1.22, "guest_Hirshfeld_moment_muB": 0.0, "segregation_energy_eV": -0.7}}, {"form": "in place of Al, 1.2 Å from the plane", "such_places_per_nm2": 1.89, "r²SCAN": {"site_without_the_guest": {"neighbours": "8 Al at a mean 2.85 Å and 4 Sc at a mean 3.12 Å", "Voronoi_volume_A3": 17.8}, "guest_to_neighbours_A": {"Al": [2.73, 2.73, 2.91, 2.93, 2.93, 2.95, 2.96, 2.98], "Sc": [3.04, 3.04, 3.21, 3.45]}, "guest_Voronoi_volume_A3": 19.0, "largest_move_of_the_host_A": 0.12, "guest_Hirshfeld_moment_muB": 0.0, "segregation_energy_eV": -0.65}}, {"form": "in place of Al, 1.9 Å from the plane", "such_places_per_nm2": 1.89, "r²SCAN": {"site_without_the_guest": {"neighbours": "8 Al at a mean 2.83 Å and 4 Sc at a mean 3.05 Å", "Voronoi_volume_A3": 17.2}, "guest_to_neighbours_A": {"Al": [2.76, 2.79, 2.84, 2.84, 2.93, 2.93, 2.94, 2.94], "Sc": [2.99, 3.04, 3.2, 3.21]}, "guest_Voronoi_volume_A3": 18.0, "largest_move_of_the_host_A": 0.09, "guest_Bader_charge_e": 1.21, "guest_Hirshfeld_moment_muB": 0.0, "segregation_energy_eV": -0.55}}, {"form": "in place of Al, 0.7 Å from the plane (the roomiest site)", "such_places_per_nm2": 1.89, "r²SCAN": {"site_without_the_guest": {"neighbours": "6 Al at a mean 2.78 Å and 4 Sc at a mean 3.04 Å", "Voronoi_volume_A3": 18.7}, "guest_to_neighbours_A": {"Al": [2.64, 2.82, 2.86, 2.88, 2.95, 2.97], "Sc": [2.97, 2.99, 3.25, 3.27]}, "guest_Voronoi_volume_A3": 20.1, "largest_move_of_the_host_A": 0.13, "guest_Bader_charge_e": 1.14, "guest_Hirshfeld_moment_muB": 0.0, "segregation_energy_eV": -0.23}}, {"form": "in place of Al, 0.6 Å from the plane (the tightest site)", "such_places_per_nm2": 1.89, "r²SCAN": {"site_without_the_guest": {"neighbours": "7 Al at a mean 2.74 Å and 3 Sc at a mean 2.90 Å", "Voronoi_volume_A3": 16.5}, "guest_to_neighbours_A": {"Al": [2.75, 2.76, 2.79, 2.79, 2.83, 2.84, 2.89], "Sc": [3.0, 3.07, 3.07]}, "guest_Voronoi_volume_A3": 18.2, "largest_move_of_the_host_A": 0.19, "guest_Hirshfeld_moment_muB": 0.0, "segregation_energy_eV": 0.26}}], "lowest_form": {"segregation_energy_eV": {"r²SCAN": -1.28, "PBEsol": -1.27, "RPBE": -1.14}, "agreement": "The methods agree on the sign. In r²SCAN, PBEsol and RPBE the boundary binds the guest. They span 0.14 eV, or 11% of the largest."}, "cohesion": {"method": "The cell is parted at the weakest cut that was found for the clean boundary (others may be as weak) by 13 Å of vacuum, with a dipole correction, and relaxed. The change in the work of separation is the guest's energy on the faces less that in its lowest form at the boundary (Rice and Wang's measure), so a positive one strengthens it and a negative one embrittles it. This is ideal brittle parting, with no plasticity, and it matters only as far as the guest gathers there. r²SCAN relaxed 6 of the potential's forms on the faces.", "lab_check": "Too few measurements could be compared to pass or fail our changes to cohesion in conducting compounds. r²SCAN had the right sign for 0 of 2 guests that mechanical tests find to strengthen NiAl's boundaries, or for 2 of 2 with the guest left where the cut finds it. No other compound was checked.", "with_the_guest_in_its_lowest_form_on_or_just_under_either_face": {"form": "in place of Al, 1.0 Å beneath the outermost plane of a face that ends in Al and Sc, though open to the vacuum", "r²SCAN": {"site_without_the_guest": {"neighbours": "6 Al at a mean 2.77 Å and 2 Sc at a mean 2.91 Å"}, "guest_to_neighbours_A": {"Al": [2.79, 2.79, 2.81, 2.89, 2.9, 2.9], "Sc": [3.15, 3.15, 3.87]}, "largest_move_of_the_host_A": 0.22, "guest_Bader_charge_e": 0.97, "guest_Hirshfeld_moment_muB": 0.52, "change_in_work_function_eV": 0.0, "segregation_energy_eV": -1.12}, "PBEsol": {"guest_Hirshfeld_moment_muB": 0.33}, "RPBE": {"guest_Hirshfeld_moment_muB": 0.4}, "change_in_work_of_separation_eV_per_guest": {"r²SCAN": 0.16, "PBEsol": 0.3, "RPBE": 0.25}, "at_this_coverage": {"r²SCAN": {"J_m2": 0.02, "percent_of_the_clean_work": 1.0}}, "agreement": "The methods agree on the sign. In r²SCAN, PBEsol and RPBE it raises the work of separation of the boundary. They span 0.14 eV, or 47% of the largest."}, "with_the_guest_left_where_that_cut_finds_it": "the same form"}, "structure": {"about": "The lowest form at the boundary, relaxed in r²SCAN, in Å, from the guest outwards. The boundary is normal to z.", "cell": [[8.173, 0.0, 0.0], [4.087, 12.923, 0.0], [0.0, 0.0, 29.149]], "atoms": "Sc 0.00 0.00 0.00; Al -0.01 1.26 2.41; Al -0.01 -0.16 -2.73; Al 2.07 -0.76 1.65; Al -2.09 -0.76 1.64; Al -0.01 -2.59 0.98; Al -0.01 2.37 -1.45; Al 2.06 1.92 0.38; Al -2.08 1.91 0.37; Sc 2.09 -1.89 -1.38; Sc -2.11 -1.88 -1.38; Sc -0.01 -1.35 3.61; Sc -0.01 3.80 1.05; Al 4.07 -0.02 -0.05; Al 2.03 1.69 -3.15; Al -2.05 1.69 -3.15; Al -0.01 -3.95 -1.29; Al -0.01 -2.72 -3.77; Al 2.04 0.60 4.27; Al -2.06 0.60 4.27; Al 2.04 3.19 2.97; Al -2.06 3.19 2.97; Al 2.04 -3.28 2.95; Al -2.06 -3.28 2.94; Al 4.08 1.25 2.37; Al -4.10 -0.10 -2.71; Al 4.08 2.35 -1.44; Al -4.09 -2.58 0.96; Al 2.04 -4.55 0.29; Al -2.05 -4.55 0.29; Sc 2.04 -0.82 -4.61; Sc -2.06 -0.82 -4.61; Sc 2.04 4.40 -1.70; Sc -2.06 4.40 -1.70; Al -0.01 1.12 -5.17; Al -0.01 3.66 -3.82; Sc -0.01 2.54 4.90; Sc -4.09 -1.36 3.64; Sc -0.01 -5.20 2.30; Sc 4.08 3.82 1.05; Al -4.09 -4.02 -1.30; Sc 2.02 -4.74 -3.13; Sc -2.04 -4.74 -3.13; Al -4.10 -2.72 -3.74; Al -0.01 -0.05 6.21; Al 2.04 -1.99 5.56; Al -2.05 -1.99 5.56; Al -0.01 5.13 3.59; Al -0.01 -3.92 4.91; Al 2.04 5.76 1.52; Al -2.06 5.76 1.52; Al -0.01 6.36 -0.25; Al -0.01 -1.48 -6.47; Al 4.08 3.67 -3.84; Al 4.08 1.13 -5.20; Al -0.01 6.21 -2.80; Sc 2.03 3.05 -5.82; Sc -2.05 3.05 -5.82; Sc 4.08 2.55 4.92; Al 2.03 -3.42 -5.76; Al -2.05 -3.42 -5.76; Sc -4.09 -5.23 2.31; Al 2.04 1.89 6.84; Al -2.05 1.89 6.84; Al -0.01 -5.31 -5.14; Al 2.03 4.49 5.54; Al -2.05 4.49 5.54; Al 2.03 0.47 -7.13; Al -2.05 0.47 -7.13; Al -4.09 -0.05 6.21; Al 2.03 5.59 -4.48; Al -2.05 5.59 -4.47; Al 4.08 5.14 3.59; Al -4.09 -3.92 4.91; Al 2.03 -5.85 4.24; Al -2.05 -5.85 4.24; Al 4.08 6.38 -0.26; Al -4.10 -1.48 -6.46; Al 4.08 6.20 -2.81; Sc -0.01 -2.63 7.52; Al -0.01 2.42 -7.76; Al -0.01 4.99 -6.43; Al -0.01 3.84 7.47; Al -4.10 -5.31 -5.13; Al 2.04 -0.69 8.17; Al -2.05 -0.69 8.17; Al 2.04 -4.56 6.84; Al -2.05 -4.56 6.84; Al -0.01 -4.05 -7.76; Sc -0.01 1.26 8.77; Sc 2.04 -2.12 -8.39; Sc -2.06 -2.12 -8.39; Sc -0.01 6.43 6.20; Sc -4.09 -2.63 7.52; Al -0.01 -0.18 -9.06; Al 4.08 2.42 -7.76; Al 4.08 4.99 -6.42; Al 4.08 3.84 7.47; Sc 2.03 -5.99 -7.07; Sc -2.05 -5.99 -7.07; Al -4.10 -4.05 -7.75; Al 2.04 4.35 -8.38; Al -2.05 4.35 -8.38; Sc 4.08 1.26 8.77; Sc 4.08 6.42 6.20; Al -4.10 -0.17 -9.06; Sc 2.03 1.77 -9.70; Sc -2.05 1.77 -9.70; Al 2.04 3.18 9.40; Al -2.05 3.18 9.40; Al -0.01 -1.28 10.11; Al 2.04 5.79 8.14; Al -2.05 5.79 8.14; Al 2.04 -3.31 9.46; Al -2.05 -3.31 9.46; Al -0.01 -5.20 8.84; Al -0.01 -2.76 -10.35; Al 2.04 -4.69 -9.68; Al -2.05 -4.69 -9.68; Al 2.04 0.63 10.75; Al -2.05 0.63 10.75; Al -4.09 -1.28 10.11; Al -0.01 3.72 -10.33; Al -0.01 6.30 -9.02; Al -4.09 -5.20 8.84; Al 2.04 -0.82 -11.00; Al -2.05 -0.82 -11.00; Sc -0.01 5.12 10.01; Al -4.09 -2.76 -10.35; Al -0.01 1.14 -11.64; Al -0.01 2.60 11.42; Al 4.08 3.72 -10.34; Al 4.08 6.30 -9.02; Sc 4.08 5.12 10.01; Sc -0.01 -3.87 11.46; Al 2.04 -1.89 11.78; Al -2.05 -1.89 11.78; Al 4.08 1.14 -11.64; Al 4.08 2.60 11.42; Sc 2.04 5.67 -10.95; Sc -2.05 5.67 -10.95; Al 2.04 -5.91 10.86; Al -2.05 -5.91 10.86; Sc -4.09 -3.87 11.46; Al 2.03 3.07 -12.23; Al -2.05 3.07 -12.23; Al -0.01 -5.34 -11.64; Al 2.04 4.41 11.88; Al -2.05 4.41 11.88; Sc -0.01 -0.08 12.89; Sc 2.04 -3.41 -12.27; Sc -2.05 -3.41 -12.27; Al -0.01 -1.46 -13.06; Al 2.04 1.96 13.12; Al -2.05 1.96 13.12; Al -4.09 -5.34 -11.64; Sc -4.09 -0.08 12.89; Sc 2.04 0.50 -13.54; Sc -2.05 0.50 -13.54; Al -4.09 -1.46 -13.06; Al -0.01 5.07 -12.98; Al 2.04 -4.65 13.28; Al -2.05 -4.65 13.28; Al -0.01 2.43 -14.25; Al 4.08 5.07 -12.98; Sc -0.01 6.14 13.24; Al 2.04 -2.09 14.32; Al -2.05 -2.09 14.32; Al -0.01 -4.10 -14.28; Al 4.08 2.43 -14.25; Al 2.04 -6.06 -13.62; Al -2.05 -6.06 -13.62; Sc 4.08 6.14 13.24; Al 2.04 4.33 14.53; Al -2.05 4.33 14.53; Al -4.09 -4.10 -14.28"}, "run_times": ["relaxations with the learned potential PET-MAD, which propose the guest's sites, 3 runs (108 to 176 atoms): 72 to 470 s each on 16 vCPUs (AMD EPYC, Intel Xeon).", "r²SCAN relaxation, 23 runs (108 to 176 atoms): 29 to 424 s each on 8 vCPUs (AMD EPYC).", "r²SCAN single point, with a search for lower electronic states, in the DFT code, 2 runs (108 atoms): 216 to 674 s each on 8 vCPUs (AMD EPYC).", "PBEsol stresses of the perfect crystal, for its lattice, in the DFT code (4 atoms): 5 s on 16 vCPUs (AMD EPYC).", "PBEsol single point, with a search for lower electronic states, in the DFT code, 2 runs (108 to 176 atoms): 22 to 23 s each on one H200.", "PBEsol single point, with a search for lower electronic states, in the DFT code (108 atoms): 84 s on 8 vCPUs (AMD EPYC).", "RPBE stresses of the perfect crystal, for its lattice, in the DFT code (4 atoms): 5 s on 16 vCPUs (AMD EPYC).", "RPBE single point, with a search for lower electronic states, in the DFT code, 4 runs (108 to 176 atoms): 17 to 39 s each on one H200.", "RPBE single point, with a search for lower electronic states, in the DFT code (108 atoms): 97 s on 8 vCPUs (AMD EPYC).", "r²SCAN single point, with a search for lower electronic states, in the DFT code, 10 runs (176 atoms): 31 to 85 s each on one H200.", "r²SCAN single point, with a search for lower electronic states, in the DFT code, 2 runs (176 atoms): 43 s each on one H100.", "PBEsol single point, with a search for lower electronic states, in the DFT code, 3 runs (176 atoms): 21 to 46 s each on one H100.", "RPBE single point, with a search for lower electronic states, in the DFT code (176 atoms): 24 s on one H100."]}